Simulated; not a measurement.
{"formula": "La3Zn2Al9", "space_group": "Immm", "property": "Bader charges", "method": {"name": "r²SCAN, with Bader's analysis of the density", "program": "our DFT code", "known_error": "In our tests on over 100 crystals, our DFT code's and VASP's mean charges of an element differed by 0.01 e in the median, and by about 0.3 e at most, in perchlorates, where our DFT code's match a calculation with all the electrons."}, "notes": ["Sites are numbered by element in the order of the structure's list, and are given only where an element's atoms differ by 0.05 e or more.", "A Bader charge is not an oxidation state: in a salt it's usually smaller, and in an alloy it also counts how the atoms share the space.", "Our own script averages the atoms' charges, and gives any maximum of the density on a bond between two like atoms of a non-metal or metalloid to those atoms.", "Electrons between the atoms, as in an electride, count as an atom's unless the density has a maximum there."], "values": {"mean_charges_e": {"La": 1.23, "Zn": -0.88, "Al": -0.21}, "charges_of_unlike_sites_e": {"Al1": -0.18, "Al2": -0.19, "Al3": -0.24}, "mean_basin_volumes_Å3": {"La": 23.1, "Zn": 20.8, "Al": 19.9}}, "structure": {"cell": {"a": 4.415, "b": 10.195, "c": 12.873}, "sites": [["La", "2a", 0, 0, 0], ["La", "4i", 0, 0, 0.3167], ["Zn", "4h", 0, 0.2206, 0.5], ["Al", "2d", 0.5, 0, 0.5], ["Al", "8l", 0, 0.2756, 0.1328], ["Al", "8l", 0, 0.3675, 0.3364]], "relaxed_in": "r²SCAN", "starting_structure": "a calculated one from the Alexandria database"}, "ground_state": {"method": "r²SCAN", "program": "our DFT code", "energy_above_hull_meV_per_atom": 58, "magnetic_order": "none"}, "run_times": {"this_property": ["Our DFT code, r²SCAN single point with Bader charges (14 atoms, 324 k-points): 14 s on 16 vCPUs (AMD EPYC)."]}}